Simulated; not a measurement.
{"formula": "Ca4Pd2Ag3", "space_group": "P-3m1", "property": "optical response and colour of a metal", "method": {"name": "r²SCAN", "program": "dft", "known_error": "In our tests on 21 metals, its reflectance near 633 nm missed the measured one by 4 percentage points in the median, but by 19 to 28 in copper, TiN and AuAl₂, and in an earlier test by 38 in VN."}, "notes": ["The spectrum is that of independent particles, without local fields or spin–orbit coupling. The free electrons' damping isn't calculated, but taken as 0.1 eV. The transitions between bands are smeared by 0.1 eV, and their lifetimes, which would smooth peaks and dips, are left out.", "A reflectance is a flat surface's at normal incidence, and the colour is that of its mirror reflection in daylight. They and ε are means over polarisations. The film is free-standing and has that mean ε, and the sunlight is AM1.5G. The sphere is far smaller than the wavelength, and a value for a range is a mean over photon energy.", "r²SCAN puts the filled d bands of Ag too high, so any transitions from them begin too low, in a true metal by some tenths of an eV.", "The lowest plasmon is taken as the first energy at which ε₁ rises through zero with an ε₂ under 2, or under 5 if that zero is sharp. The strongest peak of energy loss can lie far higher. Over 8 eV ε₁ often grazes zero, so the plasmon can be many eV wide, and another zero could have counted. Its energy hasn't been tested against measurement."], "values": {"unscreened_plasma_energy_of_free_electrons_eV": 4.26, "least_unscreened_plasma_energy_over_polarisations_eV": 4.13, "polarisation_of_plasmon_and_onset": "none, as they are those of the mean ε", "lowest_plasmon_eV": 9.83, "interband_onset_eV": null, "reflectance_percent": {"450 nm": 49, "550 nm": 70, "633 nm": 70, "650 nm": 70}, "permittivity_at_633_nm": {"ε1": -11, "ε2": 10}, "interband_ε2": {"0.5 eV": 67, "0.75 eV": 35, "1 eV": 25, "1.25 eV": 25, "1.5 eV": 21, "2 eV": 9.7, "3 eV": 4.8, "5 eV": 4.1}, "plasmonic_quality_−ε1/ε2_at_633_nm": 1.1, "colour_CIELAB": {"L*": 86, "a*": -5, "b*": 16, "C*": 17}, "sunlight_absorbed_by_an_opaque_piece_percent": 32, "daylight_through_a_10_nm_film_percent": 45, "width_of_hyperbolic_range_eV": 0.0, "absorption_of_a_small_sphere_in_water_um2_per_um3": {"400 to 700 nm": 40, "700 to 1350 nm": 5.2}, "mean_interband_ε2_from_800_to_2500_nm": 32}, "structure": {"cell": {"a": 4.897, "c": 9.902}, "sites": [["Ca", "2c", 0, 0, 0.3274], ["Ca", "2d", "1/3", "2/3", 0.1131], ["Pd", "2d", "1/3", "2/3", 0.8006], ["Ag", "1a", 0, 0, 0], ["Ag", "2d", "1/3", "2/3", 0.5119]], "relaxed_in": "r²SCAN", "starting_structure": "a calculated one from the Alexandria database"}, "ground_state": {"method": "r²SCAN", "program": "dft", "energy_above_hull_meV_per_atom": 56, "magnetic_order": "none"}, "notes_on_the_results": {"notes": ["The free electrons' plasma energy is 4.26 eV (4.3 across c and 4.1 along c). The mean ε₁ first rises through zero at 4.45 eV, but with an ε₂ of 3.6 that is too damped to count as a plasmon. With such a loss a zero counts only if its width is under a fifth of its energy, and this one's width is 4.38 eV. The lowest zero that is sharp, or has little loss, is the plasmon at 9.83 eV.", "Up to 8 eV, the mean ε₂ of the transitions between bands has a local peak of 4.4 at 6.2 eV. It is already over 1 at 0.3 eV, the lowest energy that is looked at, so no onset is given. A clear window, in which it stays under 1 just above the plasmon, is looked for only where the plasmon lies under 5 eV.", "At 633 nm, depending on the polarisation, it reflects 69% across c and 73% along c, a contrast of 4 points.", "Between 0.5 and 5 eV, a small sphere of it in water absorbs with its most prominent peak at 3.52 eV, where its cross-section for each volume is 76 μm² per μm³ and ε is −2.4 + 3.8i for the polarisation that absorbs most. The sphere's plasmon needs ε₁ near −3.5 and a small ε₂.", "From 4.17 eV to 4.61 eV, ε₁ is negative for one polarisation and positive for another, and that is the widest of several such stretches. But to count as hyperbolic it has to be larger in size than ε₂ in both, and no such range is 0.05 eV wide. Within that stretch it comes nearest at 4.53 eV, where ε is 0.48 + 3.8i across c and −0.34 + 2.7i along c."]}, "run_times": {"this_property": ["r²SCAN single point with independent-particle optics (9 atoms, 375 k-points, 157 bands, k·p interpolation between the k-points): 1.8 min on 4 vCPUs (AMD EPYC)."]}}